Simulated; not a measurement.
{"formula": "PrGdH2Br4", "space_group": "P-6m2", "property": "magnetic ground state among collinear orders", "method": {"name": "r²SCAN+rVV10", "program": "our DFT code", "known_error": "On compounds whose moments are Gd's in our tests, it told rightly whether a magnet has a net moment or is an antiferromagnet in 74 of 88, and gave a net moment to 14 of the 68 antiferromagnets. Its competing phases and elements may have used any of our builds. Put on one zero, their energies agreed within 0.13 meV per atom in nine of ten, but about one magnetic run in fifty ended in another state."}, "notes": ["The moments are spins alone, and a site's is that within a sphere whose radius is about 0.4 of its atom's shortest bond.", "Pr is calculated as trivalent, with its 4f electrons held in the core, so their moment and levels are left out. Its PAW file is pslibrary's, regenerated with an added f projector that was set by agreement with VASP.", "The gap in r²SCAN+rVV10 is usually too narrow, but the 4f levels that are left out, above all Pr's and Tb's, can really lie inside a wide gap, and make the real one narrower still.", "The nearest spins form triangles, whose three spins can't all be opposed. So a non-collinear order, which this search leaves out, may be lower."], "caution": "Some of these results are doubtful; see the notes after them.", "structure": {"cell": {"a": 3.943, "c": 14.003}, "sites": [["Pr", "1a", 0, 0, 0], ["Gd", "1b", 0, 0, 0.5], ["H", "1c", "1/3", "2/3", 0], ["H", "1f", "2/3", "1/3", 0.5], ["Br", "2h", "1/3", "2/3", 0.3649], ["Br", "2i", "2/3", "1/3", 0.1418]], "relaxed_in": "r²SCAN+rVV10", "starting_structure": "a calculated one from the Open Quantum Materials Database"}, "values": {"magnetic_order_without_the_4f_moments_of_Pr": "antiferromagnetic", "kind_of_order_is_decided_in_this_method": true, "net_moment_without_the_4f_moments_of_Pr_μB_per_formula_unit": 0.0, "site_moments_without_the_4f_moments_of_Pr_μB": {"Gd": [6.87, -6.87]}, "list_of_orders": [{"order": "the ground state's order (spins opposed in 2/3 of the Gd–Gd pairs at 3.94 Å, 1/3 at 6.83 Å and all at 14.00 Å)", "energy_meV_per_magnetic_atom": -2.9}, {"order": "spins opposed in 2/3 of the Gd–Gd pairs at 3.94 Å, 2/3 at 6.83 Å and all at 14.00 Å", "energy_meV_per_magnetic_atom": -2.9}, {"order": "spins opposed in 2/3 of the Gd–Gd pairs at 3.94 Å, 2/3 at 6.83 Å and none at 14.00 Å", "energy_meV_per_magnetic_atom": -2.9}, {"order": "parallel spins", "energy_meV_per_magnetic_atom": 0}]}, "ground_state": {"method": "r²SCAN+rVV10", "program": "our DFT code", "energy_above_hull_meV_per_atom": 6}, "notes_on_the_results": {"notes": ["By their coarse meshes of k-points, the list's energies can be several meV off.", "Spins are opposed in 2/3 of the Gd–Gd pairs at 3.94 Å.", "This is the lowest state found from five collinear starts. The list's distances and energies, per Gd, are from rougher runs with fewer k-points, on the structure relaxed from parallel spins. With the full k-points, and relaxed only where that promised a gain, this state lies 2.9 meV per Gd below parallel spins. Relaxing this order promised next to no gain, so its structure is the one to which the parallel start relaxed. The list leaves out further states, from 0.0 up."]}}